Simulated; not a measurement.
{"formula": "Y4GeTe4", "space_group": "C2/m", "property": "point defect", "of": {"defect": "N on Ge's site"}, "method": {"name": "HSE06 supercell at one k-point, with the atoms held where r²SCAN+rVV10 left them after a search in PBEsol, and corrected for its size", "program": "VASP 6.6.1, with our DFT code for the band gap and the permittivities, and pydefect 0.10.1 for the correction", "known_error": "Twenty donors' levels were 0.13 eV from measured ones on average, but the eight deeper than 0.1 eV were 0.3 off and the worst 1.2; those tests had no host whose gap r²SCAN closes."}, "notes": ["Charges from +1 to −1 were calculated, in a supercell of 54 atoms whose images lie 11.3 Å apart. There, at one mean-value k-point, away from Γ, VASP relaxed eleven defect structures with PBEsol, and then, with r²SCAN+rVV10, the best at each charge that the defect held. A relaxation stops, often at its first step in the second functional, once it is predicted to gain under 4 meV more in the first or 8 meV in the second, and that gain is counted. One that runs out of steps may have up to 50 meV left. The size correction (after Kumagai and Oba) uses a static permittivity of 17 to 24 by axis, from our DFT code's perturbation theory with r²SCAN. That functional gives this crystal next to no gap, so the permittivity is a rough one, from a coarse k-mesh that avoids the points of high symmetry.", "A shallow level's depth isn't the hybrid's own, since the model takes its mass and permittivity from the study in r²SCAN."], "caution": "Some of these results are doubtful; see the notes after them.", "values": {"host_band_gap_eV": 0.17, "stable_charges": [1, 0], "transition_levels": [{"charges": "+1/0", "above_valence_band_eV": 0.17, "below_conduction_band_eV": 0.0, "kind": "shallow donor"}]}, "structure": {"cell": {"a": 14.326, "b": 4.29, "c": 10.53, "beta": 120.02}, "sites": [["Y", "4i", 0.1922, 0, 0.2917], ["Y", "4i", 0.4102, 0, 0.0944], ["Ge", "2a", 0, 0, 0], ["Te", "4i", 0.1945, 0, 0.7979], ["Te", "4i", 0.3987, 0, 0.5952]], "relaxed_in": "r²SCAN+rVV10", "starting_structure": "a guess, made by putting other elements into another crystal's structure, and relaxing or resizing it with learned potentials"}, "ground_state": {"method": "r²SCAN+rVV10", "program": "our DFT code", "energy_above_hull_meV_per_atom": 0, "magnetic_order": "none"}, "notes_on_the_results": {"notes": ["VASP then ran HSE06 on two of the defect's structures and on the perfect cell, with the atoms held. Those are the states that were stable in r²SCAN or might become so, and the hybrid hasn't tested any other charge. The valence-band top is the perfect cell's highest level, moved by r²SCAN's step from its k-point to the true top, and the gap of 0.2 eV is HSE06's by our DFT code. Spin–orbit coupling is left out, and may narrow that gap by up to a few tenths of an eV.", "As the Fermi level rises through the gap, the defect's charge goes from +1 to 0. (+1/0) is shallow: no deeper state of its electron was found, and a hydrogen-like model with a calculated band mass of 0.25 free-electron masses binds it by under 0.01 eV. No negative state was found to be stable in the gap.", "Counting from the valence-band top, the study from r²SCAN+rVV10's energies, in the same gap, has (+1/0) shallow, under 0.01 eV from the conduction-band bottom by a hydrogen-like model.", "At a charge of +1, it has 3 Y at 2.23 Å, where Ge had 6 Y at 2.92 Å (of which 3 Y are now 3.65 to 3.70 Å away), and lies 0.8 Å off the site.", "In HSE06 some of the charge is in a band at a charge of 0, so that state is left out.", "At a charge of −1 the extra electrons spread widely from each of the search's usual starting structures that settled in PBEsol, whose conduction band lies too low. So four distorted starting structures were relaxed again at a k-point where that band lies 0.29 eV higher. None gave a settled structure with those electrons localised in the gap. A DX centre isn't ruled out.", "These further numbers aren't settled. A state at a charge of 0 isn't counted, since some of the charge is in a band. If it is counted, then by HSE06's own states, at +1 and 0, (+1/0) lies 0.16 eV inside the conduction band. The energy of so spread an electron depends on the cell. At its one k-point, the perfect crystal's lowest empty level lies 0.24 eV above the conduction-band bottom, and the electron gains up to 0.08 eV by exchange with itself.", "With so narrow a gap in r²SCAN the bands are far from parabolic, so the band mass is rough, and so is a shallow level's depth. Only the nearest neighbours are listed, so longer bonds may be left out.", "In r²SCAN+rVV10 the crystal's bands meet or nearly do, so its step to the valence-band top is rough.", "The remaining notes are on the crystal's structure and ground state.", "The ground state's bands, in r²SCAN+rVV10, touch or overlap only slightly, and that functional can close a real gap."]}, "run_times": {"this_property": ["Our DFT code, r²SCAN single point (9 atoms, 36 k-points): 16 s on 4 vCPUs (Intel Xeon).", "Our DFT code, r²SCAN single point (9 atoms, 300 k-points): 16 s on 16 vCPUs (Intel Xeon).", "Our DFT code, r²SCAN single point with band energies, 2 runs (9 atoms, 180 k-points): 9 s (bands at 27 k-points) and 21 s (bands at 233 k-points) on 16 vCPUs.", "Our DFT code, r²SCAN single point with band energies (9 atoms, 81 k-points, bands at 4 k-points): 22 s on 4 vCPUs (Intel Xeon).", "Our DFT code, HSE06 single point with band energies, 2 runs (9 atoms, 81 k-points, bands at 5 k-points): 3.5 to 4.8 min each on 16 vCPUs.", "Our DFT code, r²SCAN DFPT permittivity and Born charges with their ground state (9 atoms, 30 k-points): 2.5 min on 16 vCPUs (Intel Xeon).", "Our DFT code, r²SCAN DFPT Γ-point phonons with their ground state (9 atoms, 30 k-points): 4.7 min on 16 vCPUs (AMD EPYC).", "pydefect, finite-size charge corrections, 10 runs: 2 to 3 s each on 4 vCPUs, summing to 22 s.", "Its runs, timed or not, include those on the perfect crystal, and the semilocal search for the defect's structures."]}}